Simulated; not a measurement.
{"material": "amorphous Y₀.₈La₀.₂O₁.₅ on GaN", "family": "amorphous insulators on GaN and silicon carbide", "design": {"channel": "GaN", "host": "Y", "guest": "La", "share": 0.2, "nitrogen": 0}, "what": "one periodic stack of amorphous Y₀.₈La₀.₂O₁.₅ and GaN(0001), with two interfaces", "formula": "Ga120La8Y32H18N120O69", "method": "Quenched from the melt with the learned potential PET-MAD, and partly relaxed in r²SCAN with the channel's inner planes held. The barriers use this stack's line-up, HSE06 edges for the channel, and dielectric-dependent PBE0 edges for the vibrating glass. The channel is two mirrored halves, whose backs are capped with hydrogen and face each other across a gap.", "check_against_measurements": {"summary": "Barriers for holes were compared with 18 photoemission values from three groups, mostly of simple oxides on GaN. A change of insulator within one group's values was 0.63 eV off, against 1.03 eV for predicting no change, but among the metal oxides alone it was hardly better than predicting no change. Barriers for electrons failed the same check (1.6 eV off, no better than no change), and oxynitrides, the interface's own dipole and the other properties are unchecked.", "properties": {"barrier for holes": {"bar": "missed, with an error in a change of 0.63 eV, where 0.5 was allowed and predicting no change gives 1.03", "least_change_taken_as_resolved": "0.65 eV"}}, "failed": {"barrier for electrons": "an error in a change of 1.63 eV, against a bar of 0.50 and 1.60 for predicting no change"}}, "known_limit": "Against 12 measured cases on GaN and SiC, ten of this method's conduction edges were within about 0.8 eV, as often high as low. MgO's was about 3 eV too low, and that of an oxide of Al and Ti 1.5 eV too high. So a change in the barrier for electrons between insulators was no better than predicting none.", "caveats": ["By our own rule, a cell is partly crystallised if its cations' strongest Bragg peak is over half a perfect crystal's. Glassy ones have 0.15 to 0.4 of it, and some lie between.", "The hybrid's gaps of these glasses can miss those of real films by about 2 eV either way. Silica's is 9.9 eV against a measured 8.9 (Afanas'ev and Stesmans, 2000), and MgO's barriers on GaN are 2.3 eV for holes and 0.1 for electrons, against a measured 1.2 and 2.8 (Supardan and colleagues, 2019)."], "quench_ps": 13.8, "partly_crystallised": false, "strongest_bragg_peak_of_the_cations": 0.244, "barriers_ev": {"electrons": 1.922, "holes": 0.347}, "r2scan_gap_at_one_k_point_ev": 2.069, "largest_force_left_ev_angstrom": 0.099, "structure_from_learned_potential": {"lattice_angstrom": [[9.567, 5.524, 0.0], [-9.567, 5.524, 0.0], [0.0, 0.0, 47.459]], "sites_fractional": [["Ga", 0.9991, 0.4952, 0.5939], ["Ga", 0.1661, 0.8317, 0.5832], ["Ga", 0.0075, 0.9986, 0.5892], ["Ga", 0.1705, 0.336, 0.5917], ["Ga", 0.3355, 0.6677, 0.5938], ["Ga", 0.3303, 0.167, 0.5836], ["Ga", 0.5024, 0.5072, 0.5907], ["Ga", 0.6631, 0.84, 0.5909], ["Ga", 0.5042, 0.9999, 0.595], ["Ga", 0.6653, 0.3315, 0.5929], ["Ga", 0.8349, 0.6699, 0.5901], ["Ga", 0.8377, 0.1664, 0.5924], ["N", 0.1652, 0.6633, 0.5785], ["N", 0.3357, 0.0008, 0.5784], ["N", 0.1677, 0.1707, 0.5754], ["N", 0.3344, 0.5033, 0.5777], ["N", 0.4937, 0.8349, 0.5775], ["N", 0.5001, 0.3344, 0.578], ["N", 0.6699, 0.673, 0.5773], ["N", 0.8387, 0.0002, 0.5778], ["N", 0.6677, 0.1657, 0.5791], ["N", 0.8328, 0.499, 0.579], ["N", 0.0007, 0.8309, 0.5752], ["N", 0.0025, 0.3341, 0.578], ["Ga", 0.1665, 0.663, 0.5363], ["Ga", 0.3361, 0.0002, 0.5352], ["Ga", 0.1652, 0.1679, 0.5348], ["Ga", 0.3332, 0.5006, 0.5368], ["Ga", 0.4988, 0.8333, 0.5369], ["Ga", 0.5027, 0.336, 0.5359], ["Ga", 0.6672, 0.6682, 0.5364], ["Ga", 0.8333, 0.0001, 0.5367], ["Ga", 0.6671, 0.1664, 0.5376], ["Ga", 0.834, 0.4996, 0.5373], ["Ga", 0.9982, 0.8327, 0.5345], ["Ga", 0.9998, 0.333, 0.537], ["N", 0.0, 0.5, 0.523], ["N", 0.1667, 0.8333, 0.523], ["N", 0.0, 0.0, 0.523], ["N", 0.1667, 0.3333, 0.523], ["N", 0.3333, 0.6667, 0.523], ["N", 0.3333, 0.1667, 0.523], ["N", 0.5, 0.5, 0.523], ["N", 0.6667, 0.8333, 0.523], ["N", 0.5, 0.0, 0.523], ["N", 0.6667, 0.3333, 0.523], ["N", 0.8333, 0.6667, 0.523], ["N", 0.8333, 0.1667, 0.523], ["Ga", 0.0, 0.5, 0.4817], ["Ga", 0.1667, 0.8333, 0.4817], ["Ga", 0.0, 0.0, 0.4817], ["Ga", 0.1667, 0.3333, 0.4817], ["Ga", 0.3333, 0.6667, 0.4817], ["Ga", 0.3333, 0.1667, 0.4817], ["Ga", 0.5, 0.5, 0.4817], ["Ga", 0.6667, 0.8333, 0.4817], ["Ga", 0.5, 0.0, 0.4817], ["Ga", 0.6667, 0.3333, 0.4817], ["Ga", 0.8333, 0.6667, 0.4817], ["Ga", 0.8333, 0.1667, 0.4817], ["N", 0.1667, 0.6667, 0.4683], ["N", 0.3333, 1.0, 0.4683], ["N", 0.1667, 0.1667, 0.4683], ["N", 0.3333, 0.5, 0.4683], ["N", 0.5, 0.8333, 0.4683], ["N", 0.5, 0.3333, 0.4683], ["N", 0.6667, 0.6667, 0.4683], ["N", 0.8333, 1.0, 0.4683], ["N", 0.6667, 0.1667, 0.4683], ["N", 0.8333, 0.5, 0.4683], ["N", 0.0, 0.8333, 0.4683], ["N", 1.0, 0.3333, 0.4683], ["Ga", 0.1667, 0.6667, 0.427], ["Ga", 0.3333, 1.0, 0.427], ["Ga", 0.1667, 0.1667, 0.427], ["Ga", 0.3333, 0.5, 0.427], ["Ga", 0.5, 0.8333, 0.427], ["Ga", 0.5, 0.3333, 0.427], ["Ga", 0.6667, 0.6667, 0.427], ["Ga", 0.8333, 1.0, 0.427], ["Ga", 0.6667, 0.1667, 0.427], ["Ga", 0.8333, 0.5, 0.427], ["Ga", 0.0, 0.8333, 0.427], ["Ga", 1.0, 0.3333, 0.427], ["N", 0.0, 0.5, 0.4135], ["N", 0.1667, 0.8333, 0.4135], ["N", 0.0, 0.0, 0.4135], ["N", 0.1667, 0.3333, 0.4135], ["N", 0.3333, 0.6667, 0.4135], ["N", 0.3333, 0.1667, 0.4135], ["N", 0.5, 0.5, 0.4135], ["N", 0.6667, 0.8333, 0.4135], ["N", 0.5, 0.0, 0.4135], ["N", 0.6667, 0.3333, 0.4135], ["N", 0.8333, 0.6667, 0.4135], ["N", 0.8333, 0.1667, 0.4135], ["Ga", 0.0, 0.5, 0.3723], ["Ga", 0.1667, 0.8333, 0.3723], ["Ga", 0.0, 0.0, 0.3723], ["Ga", 0.1667, 0.3333, 0.3723], ["Ga", 0.3333, 0.6667, 0.3723], ["Ga", 0.3333, 0.1667, 0.3723], ["Ga", 0.5, 0.5, 0.3723], ["Ga", 0.6667, 0.8333, 0.3723], ["Ga", 0.5, 0.0, 0.3723], ["Ga", 0.6667, 0.3333, 0.3723], ["Ga", 0.8333, 0.6667, 0.3723], ["Ga", 0.8333, 0.1667, 0.3723], ["N", 0.1667, 0.6667, 0.3588], ["N", 0.3333, 1.0, 0.3588], ["N", 0.1667, 0.1667, 0.3588], ["N", 0.3333, 0.5, 0.3588], ["N", 0.5, 0.8333, 0.3588], ["N", 0.5, 0.3333, 0.3588], ["N", 0.6667, 0.6667, 0.3588], ["N", 0.8333, 1.0, 0.3588], ["N", 0.6667, 0.1667, 0.3588], ["N", 0.8333, 0.5, 0.3588], ["N", 0.0, 0.8333, 0.3588], ["N", 1.0, 0.3333, 0.3588], ["H", 0.3333, 1.0, 0.3373], ["H", 0.1667, 0.1667, 0.3373], ["H", 0.3333, 0.5, 0.3373], ["H", 0.5, 0.8333, 0.3373], ["H", 0.6667, 0.6667, 0.3373], ["H", 0.6667, 0.1667, 0.3373], ["H", 0.8333, 0.5, 0.3373], ["H", 0.0, 0.8333, 0.3373], ["H", 1.0, 0.3333, 0.3373], ["Ga", 0.0068, 0.501, 0.9952], ["Ga", 0.1665, 0.832, 0.9971], ["Ga", 0.0063, 0.0005, 0.9999], ["Ga", 0.1714, 0.3356, 0.0001], ["Ga", 0.3364, 0.6681, 0.0007], ["Ga", 0.3351, 0.1678, 0.007], ["Ga", 0.502, 0.503, 0.0012], ["Ga", 0.6702, 0.8344, 0.0076], ["Ga", 0.5065, 0.0031, 0.998], ["Ga", 0.6729, 0.3392, 0.9989], ["Ga", 0.8362, 0.6705, 0.9993], ["Ga", 0.8401, 0.1671, 0.0003], ["N", 0.1692, 0.669, 0.0124], ["N", 0.3362, 0.999, 0.0121], ["N", 0.1691, 0.1678, 0.0149], ["N", 0.3363, 0.5025, 0.0145], ["N", 0.5041, 0.838, 0.014], ["N", 0.5039, 0.335, 0.0137], ["N", 0.6699, 0.6675, 0.015], ["N", 0.839, 0.9999, 0.0144], ["N", 0.6705, 0.1696, 0.0124], ["N", 0.84, 0.5043, 0.012], ["N", 0.0045, 0.8335, 0.0133], ["N", 0.0041, 0.3356, 0.0131], ["Ga", 0.1654, 0.666, 0.0537], ["Ga", 0.333, 0.9973, 0.0547], ["Ga", 0.1655, 0.1671, 0.0558], ["Ga", 0.3331, 0.5001, 0.055], ["Ga", 0.4987, 0.8337, 0.0555], ["Ga", 0.5024, 0.3349, 0.0555], ["Ga", 0.6677, 0.6655, 0.056], ["Ga", 0.8358, 0.0019, 0.0557], ["Ga", 0.6672, 0.1672, 0.054], ["Ga", 0.8357, 0.5009, 0.0536], ["Ga", 0.0008, 0.8331, 0.0542], ["Ga", 0.0009, 0.3351, 0.0541], ["N", 0.0, 0.5, 0.0682], ["N", 0.1667, 0.8333, 0.0682], ["N", 0.0, 0.0, 0.0682], ["N", 0.1667, 0.3333, 0.0682], ["N", 0.3333, 0.6667, 0.0682], ["N", 0.3333, 0.1667, 0.0682], ["N", 0.5, 0.5, 0.0682], ["N", 0.6667, 0.8333, 0.0682], ["N", 0.5, 0.0, 0.0682], ["N", 0.6667, 0.3333, 0.0682], ["N", 0.8333, 0.6667, 0.0682], ["N", 0.8333, 0.1667, 0.0682], ["Ga", 0.0, 0.5, 0.1094], ["Ga", 0.1667, 0.8333, 0.1094], ["Ga", 0.0, 0.0, 0.1094], ["Ga", 0.1667, 0.3333, 0.1094], ["Ga", 0.3333, 0.6667, 0.1094], ["Ga", 0.3333, 0.1667, 0.1094], ["Ga", 0.5, 0.5, 0.1094], ["Ga", 0.6667, 0.8333, 0.1094], ["Ga", 0.5, 0.0, 0.1094], ["Ga", 0.6667, 0.3333, 0.1094], ["Ga", 0.8333, 0.6667, 0.1094], ["Ga", 0.8333, 0.1667, 0.1094], ["N", 0.1667, 0.6667, 0.1229], ["N", 0.3333, 1.0, 0.1229], ["N", 0.1667, 0.1667, 0.1229], ["N", 0.3333, 0.5, 0.1229], ["N", 0.5, 0.8333, 0.1229], ["N", 0.5, 0.3333, 0.1229], ["N", 0.6667, 0.6667, 0.1229], ["N", 0.8333, 1.0, 0.1229], ["N", 0.6667, 0.1667, 0.1229], ["N", 0.8333, 0.5, 0.1229], ["N", 0.0, 0.8333, 0.1229], ["N", 1.0, 0.3333, 0.1229], ["Ga", 0.1667, 0.6667, 0.1642], ["Ga", 0.3333, 1.0, 0.1642], ["Ga", 0.1667, 0.1667, 0.1642], ["Ga", 0.3333, 0.5, 0.1642], ["Ga", 0.5, 0.8333, 0.1642], ["Ga", 0.5, 0.3333, 0.1642], ["Ga", 0.6667, 0.6667, 0.1642], ["Ga", 0.8333, 1.0, 0.1642], ["Ga", 0.6667, 0.1667, 0.1642], ["Ga", 0.8333, 0.5, 0.1642], ["Ga", 0.0, 0.8333, 0.1642], ["Ga", 1.0, 0.3333, 0.1642], ["N", 0.0, 0.5, 0.1777], ["N", 0.1667, 0.8333, 0.1777], ["N", 0.0, 0.0, 0.1777], ["N", 0.1667, 0.3333, 0.1777], ["N", 0.3333, 0.6667, 0.1777], ["N", 0.3333, 0.1667, 0.1777], ["N", 0.5, 0.5, 0.1777], ["N", 0.6667, 0.8333, 0.1777], ["N", 0.5, 0.0, 0.1777], ["N", 0.6667, 0.3333, 0.1777], ["N", 0.8333, 0.6667, 0.1777], ["N", 0.8333, 0.1667, 0.1777], ["Ga", 0.0, 0.5, 0.2189], ["Ga", 0.1667, 0.8333, 0.2189], ["Ga", 0.0, 0.0, 0.2189], ["Ga", 0.1667, 0.3333, 0.2189], ["Ga", 0.3333, 0.6667, 0.2189], ["Ga", 0.3333, 0.1667, 0.2189], ["Ga", 0.5, 0.5, 0.2189], ["Ga", 0.6667, 0.8333, 0.2189], ["Ga", 0.5, 0.0, 0.2189], ["Ga", 0.6667, 0.3333, 0.2189], ["Ga", 0.8333, 0.6667, 0.2189], ["Ga", 0.8333, 0.1667, 0.2189], ["N", 0.1667, 0.6667, 0.2324], ["N", 0.3333, 1.0, 0.2324], ["N", 0.1667, 0.1667, 0.2324], ["N", 0.3333, 0.5, 0.2324], ["N", 0.5, 0.8333, 0.2324], ["N", 0.5, 0.3333, 0.2324], ["N", 0.6667, 0.6667, 0.2324], ["N", 0.8333, 1.0, 0.2324], ["N", 0.6667, 0.1667, 0.2324], ["N", 0.8333, 0.5, 0.2324], ["N", 0.0, 0.8333, 0.2324], ["N", 1.0, 0.3333, 0.2324], ["H", 0.3333, 1.0, 0.2539], ["H", 0.1667, 0.1667, 0.2539], ["H", 0.3333, 0.5, 0.2539], ["H", 0.5, 0.8333, 0.2539], ["H", 0.6667, 0.6667, 0.2539], ["H", 0.6667, 0.1667, 0.2539], ["H", 0.8333, 0.5, 0.2539], ["H", 0.0, 0.8333, 0.2539], ["H", 1.0, 0.3333, 0.2539], ["O", 0.9538, 0.9833, 0.9086], ["Y", 0.1336, 0.7239, 0.7149], ["Y", 0.352, 0.508, 0.9371], ["Y", 0.6947, 0.1864, 0.9388], ["Y", 0.0051, 0.1231, 0.6515], ["La", 0.1999, 0.0513, 0.8306], ["O", 0.4906, 0.4805, 0.9065], ["La", 0.6418, 0.3996, 0.7261], ["O", 0.1688, 0.8355, 0.9576], ["O", 0.0675, 0.2398, 0.7497], ["O", 0.2404, 0.9227, 0.8755], ["Y", 0.428, 0.8238, 0.664], ["Y", 0.0135, 0.1705, 0.9355], ["O", 0.8395, 0.1416, 0.9626], ["O", 0.1372, 0.7847, 0.8114], ["O", 0.1785, 0.3196, 0.6298], ["O", 0.3399, 0.2692, 0.799], ["O", 0.3628, 0.2285, 0.7299], ["O", 0.6337, 0.8526, 0.628], ["O", 0.4206, 0.0583, 0.8123], ["Y", 0.3659, 0.0607, 0.7018], ["O", 0.5836, 0.195, 0.902], ["O", 0.6903, 0.2314, 0.8401], ["O", 0.3134, 0.6579, 0.632], ["O", 0.5754, 0.7602, 0.6864], ["O", 0.0703, 0.6189, 0.7564], ["O", 0.4952, 0.0094, 0.6334], ["O", 0.674, 0.7691, 0.8633], ["O", 0.1103, 0.0098, 0.7831], ["O", 0.6534, 0.3332, 0.6317], ["La", 0.3074, 0.7654, 0.7841], ["O", 0.1859, 0.0908, 0.6808], ["O", 0.2904, 0.9203, 0.7423], ["La", 0.5747, 0.3302, 0.812], ["O", 0.6731, 0.3489, 0.9601], ["O", 0.5745, 0.2327, 0.7629], ["La", 0.0303, 0.3244, 0.8393], ["O", 0.0125, 0.4877, 0.8674], ["O", 0.8237, 0.809, 0.7885], ["O", 0.1728, 0.3585, 0.9084], ["O", 0.5105, 0.9993, 0.9591], ["O", 0.8213, 0.6928, 0.9613], ["O", 0.5758, 0.5481, 0.8003], ["Y", 0.6829, 0.7225, 0.6515], ["Y", 0.6691, 0.0936, 0.7429], ["Y", 0.1791, 0.2363, 0.712], ["O", 0.855, 0.0676, 0.8251], ["O", 0.0385, 0.2735, 0.6833], ["Y", 0.8025, 0.8149, 0.7149], ["O", 0.9821, 0.6626, 0.6816], ["O", 0.9937, 0.4827, 0.6327], ["O", 0.7928, 0.5332, 0.8384], ["O", 0.3782, 0.609, 0.7593], ["O", 0.9845, 0.8111, 0.7298], ["O", 0.5533, 0.9239, 0.7748], ["Y", 0.9311, 0.0583, 0.7783], ["O", 0.5509, 0.0141, 0.6973], ["O", 0.5464, 0.2547, 0.6857], ["Y", 0.9884, 0.8343, 0.9338], ["O", 0.8019, 0.3196, 0.7251], ["Y", 0.6071, 0.7444, 0.7731], ["Y", 0.8791, 0.9736, 0.8663], ["O", 0.8472, 0.1567, 0.6306], ["Y", 0.0664, 0.8733, 0.6606], ["Y", 0.6711, 0.5169, 0.9349], ["Y", 0.6428, 0.0435, 0.8155], ["La", 0.6829, 0.1666, 0.6617], ["Y", 0.9863, 0.3803, 0.7583], ["O", 0.9604, 0.8585, 0.8457], ["O", 0.0281, 0.0099, 0.9623], ["Y", 0.3393, 0.1126, 0.7684], ["O", 0.8194, 0.1906, 0.7787], ["O", 0.1102, 0.1726, 0.8563], ["Y", 0.3185, 0.3391, 0.8768], ["O", 0.3096, 0.6678, 0.9047], ["O", 0.4531, 0.7114, 0.8137], ["Y", 0.7451, 0.6921, 0.8293], ["O", 0.0275, 0.4995, 0.9575], ["O", 0.0784, 0.0041, 0.6242], ["O", 0.2567, 0.8745, 0.6768], ["O", 0.3051, 0.4756, 0.8472], ["Y", 0.4571, 0.7121, 0.8608], ["O", 0.8768, 0.2741, 0.9092], ["O", 0.4296, 0.2496, 0.8543], ["Y", 0.4685, 0.3675, 0.6597], ["Y", 0.4303, 0.6008, 0.7142], ["Y", 0.1651, 0.4725, 0.6592], ["Y", 0.3425, 0.4718, 0.8002], ["Y", 0.4609, 0.0711, 0.8666], ["O", 0.193, 0.3282, 0.9627], ["Y", 0.3378, 0.8253, 0.9364], ["O", 0.8836, 0.9004, 0.6723], ["O", 0.2652, 0.6366, 0.6944], ["O", 0.5181, 0.5161, 0.9636], ["Y", 0.8353, 0.5247, 0.6529], ["O", 0.5251, 0.5259, 0.6284], ["O", 0.6297, 0.6296, 0.7357], ["La", 0.0545, 0.7163, 0.8575], ["O", 0.7755, 0.951, 0.7437], ["O", 0.8634, 0.7004, 0.6288], ["O", 0.119, 0.4314, 0.7987], ["O", 0.8839, 0.6153, 0.9063], ["La", 0.7645, 0.3861, 0.8766], ["O", 0.361, 0.6834, 0.9627], ["O", 0.6647, 0.5357, 0.6782], ["Y", 0.0044, 0.7854, 0.7745], ["O", 0.3391, 0.4188, 0.6875], ["O", 0.5385, 0.9336, 0.8556], ["Y", 0.0623, 0.4815, 0.9135]]}, "structure_after_r2scan": {"lattice_angstrom": [[9.567, 5.524, 0.0], [-9.567, 5.524, 0.0], [0.0, 0.0, 47.459]], "sites_fractional": [["Ga", 0.996, 0.495, 0.5942], ["Ga", 0.1645, 0.8309, 0.5841], ["Ga", 0.0039, 0.9974, 0.5894], ["Ga", 0.1675, 0.3341, 0.5923], ["Ga", 0.3333, 0.6661, 0.5944], ["Ga", 0.3295, 0.1664, 0.5841], ["Ga", 0.5001, 0.5062, 0.5907], ["Ga", 0.6634, 0.8395, 0.5906], ["Ga", 0.5019, 0.9972, 0.5954], ["Ga", 0.6627, 0.3299, 0.5931], ["Ga", 0.8319, 0.6688, 0.5908], ["Ga", 0.8338, 0.1661, 0.5928], ["N", 0.1636, 0.6628, 0.5787], ["N", 0.3343, 0.9999, 0.5784], ["N", 0.1659, 0.169, 0.5759], ["N", 0.3315, 0.5015, 0.5779], ["N", 0.492, 0.8329, 0.5776], ["N", 0.4986, 0.3341, 0.5779], ["N", 0.668, 0.6717, 0.5772], ["N", 0.8376, 0.0018, 0.5776], ["N", 0.6642, 0.1641, 0.5791], ["N", 0.8303, 0.4985, 0.579], ["N", 0.9986, 0.8297, 0.5756], ["N", 0.0001, 0.3337, 0.5783], ["Ga", 0.1663, 0.6629, 0.5368], ["Ga", 0.3359, 1.0, 0.5357], ["Ga", 0.1651, 0.168, 0.5353], ["Ga", 0.3327, 0.5004, 0.5372], ["Ga", 0.4982, 0.8329, 0.5372], ["Ga", 0.5024, 0.3358, 0.5362], ["Ga", 0.6671, 0.6681, 0.5366], ["Ga", 0.8332, 0.0006, 0.5368], ["Ga", 0.6666, 0.166, 0.5378], ["Ga", 0.8335, 0.4996, 0.5376], ["Ga", 0.9979, 0.8325, 0.535], ["Ga", 0.9996, 0.3331, 0.5375], ["N", 0.0, 0.5, 0.523], ["N", 0.1667, 0.8333, 0.523], ["N", 0.0, 0.0, 0.523], ["N", 0.1667, 0.3333, 0.523], ["N", 0.3333, 0.6667, 0.523], ["N", 0.3333, 0.1667, 0.523], ["N", 0.5, 0.5, 0.523], ["N", 0.6667, 0.8333, 0.523], ["N", 0.5, 0.0, 0.523], ["N", 0.6667, 0.3333, 0.523], ["N", 0.8333, 0.6667, 0.523], ["N", 0.8333, 0.1667, 0.523], ["Ga", 0.0, 0.5, 0.4817], ["Ga", 0.1667, 0.8333, 0.4817], ["Ga", 0.0, 0.0, 0.4817], ["Ga", 0.1667, 0.3333, 0.4817], ["Ga", 0.3333, 0.6667, 0.4817], ["Ga", 0.3333, 0.1667, 0.4817], ["Ga", 0.5, 0.5, 0.4817], ["Ga", 0.6667, 0.8333, 0.4817], ["Ga", 0.5, 0.0, 0.4817], ["Ga", 0.6667, 0.3333, 0.4817], ["Ga", 0.8333, 0.6667, 0.4817], ["Ga", 0.8333, 0.1667, 0.4817], ["N", 0.1667, 0.6667, 0.4683], ["N", 0.3333, 1.0, 0.4683], ["N", 0.1667, 0.1667, 0.4683], ["N", 0.3333, 0.5, 0.4683], ["N", 0.5, 0.8333, 0.4683], ["N", 0.5, 0.3333, 0.4683], ["N", 0.6667, 0.6667, 0.4683], ["N", 0.8333, 1.0, 0.4683], ["N", 0.6667, 0.1667, 0.4683], ["N", 0.8333, 0.5, 0.4683], ["N", 0.0, 0.8333, 0.4683], ["N", 1.0, 0.3333, 0.4683], ["Ga", 0.1667, 0.6667, 0.427], ["Ga", 0.3333, 1.0, 0.427], ["Ga", 0.1667, 0.1667, 0.427], ["Ga", 0.3333, 0.5, 0.427], ["Ga", 0.5, 0.8333, 0.427], ["Ga", 0.5, 0.3333, 0.427], ["Ga", 0.6667, 0.6667, 0.427], ["Ga", 0.8333, 1.0, 0.427], ["Ga", 0.6667, 0.1667, 0.427], ["Ga", 0.8333, 0.5, 0.427], ["Ga", 0.0, 0.8333, 0.427], ["Ga", 1.0, 0.3333, 0.427], ["N", 0.0, 0.5, 0.4135], ["N", 0.1667, 0.8333, 0.4135], ["N", 0.0, 0.0, 0.4135], ["N", 0.1667, 0.3333, 0.4135], ["N", 0.3333, 0.6667, 0.4135], ["N", 0.3333, 0.1667, 0.4135], ["N", 0.5, 0.5, 0.4135], ["N", 0.6667, 0.8333, 0.4135], ["N", 0.5, 0.0, 0.4135], ["N", 0.6667, 0.3333, 0.4135], ["N", 0.8333, 0.6667, 0.4135], ["N", 0.8333, 0.1667, 0.4135], ["Ga", 0.0, 0.5, 0.3723], ["Ga", 0.1667, 0.8333, 0.3723], ["Ga", 0.0, 0.0, 0.3723], ["Ga", 0.1667, 0.3333, 0.3723], ["Ga", 0.3333, 0.6667, 0.3723], ["Ga", 0.3333, 0.1667, 0.3723], ["Ga", 0.5, 0.5, 0.3723], ["Ga", 0.6667, 0.8333, 0.3723], ["Ga", 0.5, 0.0, 0.3723], ["Ga", 0.6667, 0.3333, 0.3723], ["Ga", 0.8333, 0.6667, 0.3723], ["Ga", 0.8333, 0.1667, 0.3723], ["N", 0.1667, 0.6667, 0.3588], ["N", 0.3333, 1.0, 0.3588], ["N", 0.1667, 0.1667, 0.3588], ["N", 0.3333, 0.5, 0.3588], ["N", 0.5, 0.8333, 0.3588], ["N", 0.5, 0.3333, 0.3588], ["N", 0.6667, 0.6667, 0.3588], ["N", 0.8333, 1.0, 0.3588], ["N", 0.6667, 0.1667, 0.3588], ["N", 0.8333, 0.5, 0.3588], ["N", 0.0, 0.8333, 0.3588], ["N", 1.0, 0.3333, 0.3588], ["H", 0.3333, 1.0, 0.3373], ["H", 0.1667, 0.1667, 0.3373], ["H", 0.3333, 0.5, 0.3373], ["H", 0.5, 0.8333, 0.3373], ["H", 0.6667, 0.6667, 0.3373], ["H", 0.6667, 0.1667, 0.3373], ["H", 0.8333, 0.5, 0.3373], ["H", 0.0, 0.8333, 0.3373], ["H", 1.0, 0.3333, 0.3373], ["Ga", 0.0035, 0.4986, 0.9953], ["Ga", 0.1631, 0.8288, 0.9979], ["Ga", 0.0051, 0.9986, 0.9998], ["Ga", 0.1688, 0.3337, 0.0002], ["Ga", 0.3335, 0.6665, 0.9997], ["Ga", 0.333, 0.1667, 0.0065], ["Ga", 0.4993, 0.5029, 0.0007], ["Ga", 0.6687, 0.8335, 0.0068], ["Ga", 0.5014, 0.9995, 0.9974], ["Ga", 0.6703, 0.3389, 0.999], ["Ga", 0.8343, 0.6692, 0.9987], ["Ga", 0.8369, 0.1652, 0.0005], ["N", 0.1664, 0.6659, 0.0126], ["N", 0.3336, 0.9977, 0.0123], ["N", 0.1673, 0.1662, 0.015], ["N", 0.3339, 0.5017, 0.0143], ["N", 0.502, 0.8362, 0.0135], ["N", 0.5015, 0.3348, 0.0136], ["N", 0.6682, 0.6666, 0.0146], ["N", 0.8378, 0.9986, 0.0144], ["N", 0.6667, 0.1677, 0.0122], ["N", 0.8377, 0.5032, 0.0121], ["N", 0.0014, 0.8315, 0.0135], ["N", 0.0012, 0.3335, 0.0132], ["Ga", 0.1653, 0.6656, 0.0535], ["Ga", 0.3328, 0.9973, 0.0545], ["Ga", 0.1653, 0.167, 0.0556], ["Ga", 0.3329, 0.5003, 0.0547], ["Ga", 0.4985, 0.8335, 0.055], ["Ga", 0.5019, 0.3348, 0.0551], ["Ga", 0.6676, 0.6655, 0.0555], ["Ga", 0.8355, 0.0014, 0.0554], ["Ga", 0.6664, 0.1669, 0.0537], ["Ga", 0.8355, 0.501, 0.0534], ["Ga", 0.0003, 0.8326, 0.0542], ["Ga", 0.0005, 0.3348, 0.054], ["N", 0.0, 0.5, 0.0682], ["N", 0.1667, 0.8333, 0.0682], ["N", 0.0, 0.0, 0.0682], ["N", 0.1667, 0.3333, 0.0682], ["N", 0.3333, 0.6667, 0.0682], ["N", 0.3333, 0.1667, 0.0682], ["N", 0.5, 0.5, 0.0682], ["N", 0.6667, 0.8333, 0.0682], ["N", 0.5, 0.0, 0.0682], ["N", 0.6667, 0.3333, 0.0682], ["N", 0.8333, 0.6667, 0.0682], ["N", 0.8333, 0.1667, 0.0682], ["Ga", 0.0, 0.5, 0.1094], ["Ga", 0.1667, 0.8333, 0.1094], ["Ga", 0.0, 0.0, 0.1094], ["Ga", 0.1667, 0.3333, 0.1094], ["Ga", 0.3333, 0.6667, 0.1094], ["Ga", 0.3333, 0.1667, 0.1094], ["Ga", 0.5, 0.5, 0.1094], ["Ga", 0.6667, 0.8333, 0.1094], ["Ga", 0.5, 0.0, 0.1094], ["Ga", 0.6667, 0.3333, 0.1094], ["Ga", 0.8333, 0.6667, 0.1094], ["Ga", 0.8333, 0.1667, 0.1094], ["N", 0.1667, 0.6667, 0.1229], ["N", 0.3333, 1.0, 0.1229], ["N", 0.1667, 0.1667, 0.1229], ["N", 0.3333, 0.5, 0.1229], ["N", 0.5, 0.8333, 0.1229], ["N", 0.5, 0.3333, 0.1229], ["N", 0.6667, 0.6667, 0.1229], ["N", 0.8333, 1.0, 0.1229], ["N", 0.6667, 0.1667, 0.1229], ["N", 0.8333, 0.5, 0.1229], ["N", 0.0, 0.8333, 0.1229], ["N", 1.0, 0.3333, 0.1229], ["Ga", 0.1667, 0.6667, 0.1642], ["Ga", 0.3333, 1.0, 0.1642], ["Ga", 0.1667, 0.1667, 0.1642], ["Ga", 0.3333, 0.5, 0.1642], ["Ga", 0.5, 0.8333, 0.1642], ["Ga", 0.5, 0.3333, 0.1642], ["Ga", 0.6667, 0.6667, 0.1642], ["Ga", 0.8333, 1.0, 0.1642], ["Ga", 0.6667, 0.1667, 0.1642], ["Ga", 0.8333, 0.5, 0.1642], ["Ga", 0.0, 0.8333, 0.1642], ["Ga", 1.0, 0.3333, 0.1642], ["N", 0.0, 0.5, 0.1777], ["N", 0.1667, 0.8333, 0.1777], ["N", 0.0, 0.0, 0.1777], ["N", 0.1667, 0.3333, 0.1777], ["N", 0.3333, 0.6667, 0.1777], ["N", 0.3333, 0.1667, 0.1777], ["N", 0.5, 0.5, 0.1777], ["N", 0.6667, 0.8333, 0.1777], ["N", 0.5, 0.0, 0.1777], ["N", 0.6667, 0.3333, 0.1777], ["N", 0.8333, 0.6667, 0.1777], ["N", 0.8333, 0.1667, 0.1777], ["Ga", 0.0, 0.5, 0.2189], ["Ga", 0.1667, 0.8333, 0.2189], ["Ga", 0.0, 0.0, 0.2189], ["Ga", 0.1667, 0.3333, 0.2189], ["Ga", 0.3333, 0.6667, 0.2189], ["Ga", 0.3333, 0.1667, 0.2189], ["Ga", 0.5, 0.5, 0.2189], ["Ga", 0.6667, 0.8333, 0.2189], ["Ga", 0.5, 0.0, 0.2189], ["Ga", 0.6667, 0.3333, 0.2189], ["Ga", 0.8333, 0.6667, 0.2189], ["Ga", 0.8333, 0.1667, 0.2189], ["N", 0.1667, 0.6667, 0.2324], ["N", 0.3333, 1.0, 0.2324], ["N", 0.1667, 0.1667, 0.2324], ["N", 0.3333, 0.5, 0.2324], ["N", 0.5, 0.8333, 0.2324], ["N", 0.5, 0.3333, 0.2324], ["N", 0.6667, 0.6667, 0.2324], ["N", 0.8333, 1.0, 0.2324], ["N", 0.6667, 0.1667, 0.2324], ["N", 0.8333, 0.5, 0.2324], ["N", 0.0, 0.8333, 0.2324], ["N", 1.0, 0.3333, 0.2324], ["H", 0.3333, 1.0, 0.2539], ["H", 0.1667, 0.1667, 0.2539], ["H", 0.3333, 0.5, 0.2539], ["H", 0.5, 0.8333, 0.2539], ["H", 0.6667, 0.6667, 0.2539], ["H", 0.6667, 0.1667, 0.2539], ["H", 0.8333, 0.5, 0.2539], ["H", 0.0, 0.8333, 0.2539], ["H", 1.0, 0.3333, 0.2539], ["O", 0.934, 0.9711, 0.9099], ["Y", 0.1127, 0.7176, 0.7166], ["Y", 0.3388, 0.5016, 0.9368], ["Y", 0.6833, 0.1809, 0.9399], ["Y", 0.987, 0.1166, 0.652], ["La", 0.1699, 0.038, 0.8286], ["O", 0.4723, 0.4655, 0.906], ["La", 0.6147, 0.3914, 0.7269], ["O", 0.1585, 0.8252, 0.9591], ["O", 0.0375, 0.2267, 0.7491], ["O", 0.2222, 0.8838, 0.8942], ["Y", 0.406, 0.8187, 0.666], ["Y", 0.0017, 0.1594, 0.9362], ["O", 0.8283, 0.1331, 0.963], ["O", 0.1057, 0.7757, 0.8148], ["O", 0.1688, 0.3142, 0.6304], ["O", 0.3085, 0.2569, 0.7998], ["O", 0.3437, 0.2268, 0.7292], ["O", 0.6439, 0.8598, 0.6274], ["O", 0.3769, 0.0306, 0.8082], ["Y", 0.3446, 0.0567, 0.7015], ["O", 0.5649, 0.1914, 0.9046], ["O", 0.635, 0.2028, 0.8433], ["O", 0.309, 0.6556, 0.6324], ["O", 0.5542, 0.7529, 0.6868], ["O", 0.0465, 0.6119, 0.7582], ["O", 0.4846, 0.0012, 0.6337], ["O", 0.6471, 0.7641, 0.8628], ["O", 0.081, 0.999, 0.7823], ["O", 0.6452, 0.329, 0.6316], ["La", 0.2861, 0.7703, 0.7865], ["O", 0.1621, 0.084, 0.6818], ["O", 0.2698, 0.917, 0.7418], ["La", 0.5398, 0.3133, 0.8133], ["O", 0.6646, 0.3473, 0.9603], ["O", 0.5482, 0.2304, 0.7647], ["La", 0.0078, 0.3093, 0.8406], ["O", 0.9933, 0.4816, 0.868], ["O", 0.7975, 0.7983, 0.7906], ["O", 0.1535, 0.3442, 0.909], ["O", 0.4966, 0.9929, 0.9585], ["O", 0.8187, 0.6877, 0.9608], ["O", 0.5468, 0.539, 0.8026], ["Y", 0.6675, 0.7192, 0.6524], ["Y", 0.6414, 0.0835, 0.7447], ["Y", 0.157, 0.2319, 0.7122], ["O", 0.8239, 0.0575, 0.8275], ["O", 0.0211, 0.271, 0.6831], ["Y", 0.7775, 0.8041, 0.716], ["O", 0.9649, 0.6568, 0.6825], ["O", 0.9881, 0.4881, 0.6328], ["O", 0.7508, 0.5061, 0.839], ["O", 0.3536, 0.5992, 0.76], ["O", 0.9552, 0.7947, 0.7316], ["O", 0.5333, 0.9148, 0.7771], ["Y", 0.9012, 0.0497, 0.7788], ["O", 0.5279, 0.008, 0.6983], ["O", 0.5242, 0.2481, 0.6847], ["Y", 0.9885, 0.8308, 0.9331], ["O", 0.774, 0.3081, 0.7263], ["Y", 0.5796, 0.7318, 0.7748], ["Y", 0.8573, 0.9634, 0.8679], ["O", 0.8366, 0.1612, 0.631], ["Y", 0.0449, 0.8658, 0.6617], ["Y", 0.6601, 0.5131, 0.9345], ["Y", 0.6078, 0.024, 0.8188], ["La", 0.6661, 0.1608, 0.6631], ["Y", 0.9603, 0.3701, 0.7592], ["O", 0.9355, 0.8416, 0.8492], ["O", 0.0288, 0.006, 0.9623], ["Y", 0.3119, 0.1064, 0.7676], ["O", 0.7937, 0.1813, 0.7795], ["O", 0.0814, 0.1551, 0.8575], ["Y", 0.2915, 0.3215, 0.8776], ["O", 0.2896, 0.6454, 0.9051], ["O", 0.415, 0.6981, 0.8148], ["Y", 0.7215, 0.6784, 0.8311], ["O", 0.0133, 0.4865, 0.9576], ["O", 0.0609, 0.998, 0.6252], ["O", 0.2361, 0.8692, 0.6771], ["O", 0.2779, 0.4577, 0.8479], ["Y", 0.4252, 0.6925, 0.8617], ["O", 0.8585, 0.2607, 0.9088], ["O", 0.3746, 0.2044, 0.8558], ["Y", 0.4517, 0.3676, 0.6603], ["Y", 0.4084, 0.5946, 0.7152], ["Y", 0.1536, 0.4692, 0.6595], ["Y", 0.3129, 0.4616, 0.8004], ["Y", 0.4271, 0.0543, 0.8734], ["O", 0.1851, 0.3216, 0.9629], ["Y", 0.3185, 0.8205, 0.9339], ["O", 0.8646, 0.8942, 0.6738], ["O", 0.2458, 0.6324, 0.6948], ["O", 0.512, 0.5197, 0.9631], ["Y", 0.8214, 0.5188, 0.6538], ["O", 0.5164, 0.5235, 0.6283], ["O", 0.605, 0.6191, 0.7369], ["La", 0.0387, 0.711, 0.8625], ["O", 0.7478, 0.9395, 0.7446], ["O", 0.8511, 0.695, 0.6295], ["O", 0.0871, 0.4055, 0.7991], ["O", 0.868, 0.6081, 0.9057], ["La", 0.7453, 0.3722, 0.877], ["O", 0.3485, 0.6782, 0.9618], ["O", 0.6489, 0.5324, 0.679], ["Y", 0.9752, 0.7719, 0.7761], ["O", 0.319, 0.4157, 0.6874], ["O", 0.4842, 0.9095, 0.8571], ["Y", 0.047, 0.4688, 0.9136]]}, "definitions": "The barrier for holes is the channel's valence edge less the insulator's, and that for electrons is the insulator's conduction edge less the channel's. By our own rule, the glass's valence edge passes over one filled level for every 20 anions, which in oxides usually puts it 0.2 to 0.7 eV under the highest, and with nitrogen can put it further. Its conduction edge passes over up to as many empty levels that are spread over fewer than ten atoms.", "run_times": ["r²SCAN and HSE06 on the channel's crystal (4 atoms): 11 s on 16 vCPUs (Intel Xeon).", "melt, quench and vibrations of the glass with PET-MAD, 6 runs (100 atoms): 1,432 to 2,539 s each on 4 vCPUs (AMD EPYC).", "r²SCAN relaxation of the glass in the DFT code, 6 runs (100 atoms): 116 to 353 s each on 16 vCPUs (AMD EPYC, Intel Xeon).", "levels of the glass in the DFT code, once with HSE06 and twice with dielectric-dependent PBE0, 6 runs (100 atoms): 245 to 661 s each on 16 vCPUs (AMD EPYC, Intel Xeon).", "melt and quench of the insulator on the channel with PET-MAD, 10 runs (277 atoms): 1,016 to 1,407 s each on 16 vCPUs (AMD EPYC, Intel Xeon).", "r²SCAN relaxation of the stack in the DFT code, 10 runs (367 atoms): 399 to 888 s each on 16 vCPUs (AMD EPYC, Intel Xeon)."]}